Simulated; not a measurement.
{"formula": "LaCuOS", "space_group": "P4/nmm", "property": "point defect", "of": {"defect": "Mg on Cu's site"}, "method": {"name": "r²SCAN supercell at one k-point, searched from several starting structures in PBEsol, corrected for its size, and set against HSE06's band edges", "program": "VASP 6.6.1, with our DFT code for the band edges and the permittivity, and pydefect 0.10.1 for the correction"}, "notes": ["Charges from +1 to −1 were calculated, in a supercell of 64 atoms whose images lie 11.3 Å apart. There, at one mean-value k-point, away from Γ, VASP relaxed eleven defect structures with PBEsol, and then, with r²SCAN, the best at each charge that the defect held. A relaxation stops, often at its first step in the second functional, once it is predicted to gain under 4 meV more in the first or 8 meV in the second, and that gain is counted. One that runs out of steps may have up to 50 meV left. The size correction (after Kumagai and Oba) uses a static permittivity of 17 to 23 by axis.", "O₂ is taken as no richer than at 1000 K and 1 bar, and all else is at 0 K.", "This Mg has its usual valence at a charge of +1, so at −1 the last electrons may be trapped on the host's atoms beside it, or lie in its own 3s shell. Only the nearest neighbours are listed, so longer bonds may be left out. HSE06 often makes so wide a gap too narrow, by a few tenths of an eV or, in the widest, by over 2 eV, so levels may lie further from one edge or both than is given, and one just inside the true gap may be missed. The edges' error also passes into the formation energies of charged states, and of those with a shallow or localised carrier.", "The remaining notes are on the crystal's structure and ground state.", "r²SCAN puts Cu's and Ag's filled d levels too high, so such a compound's gap is typically 0.6 to 1.1 eV too narrow, and can close."], "caution": "Some of these results are doubtful; see the notes after them.", "structure": {"origin_choice": 2, "cell": {"a": 3.98, "c": 8.536}, "sites": [["La", "2c", 0.25, 0.25, 0.3515], ["Cu", "2a", 0.75, 0.25, 0], ["O", "2b", 0.75, 0.25, 0.5], ["S", "2c", 0.25, 0.25, 0.8419]], "relaxed_in": "r²SCAN", "starting_structure": "a measured one from the Crystallography Open Database"}, "values": {"host_band_gap_eV": 2.89, "stable_charges": [1, -1], "further_charges_may_be_stable": true, "transition_levels": [{"charges": "+1/-1", "above_valence_band_eV": 2.51, "below_conduction_band_eV": 0.39}], "formation_energy_with_fermi_level_at_valence_band_top_eV": {"+1": 0.49, "-1": 5.5}, "formation_energy_with_fermi_level_in_mid_gap_eV": 1.93, "growth_for_these_energies": {"favours_the_defect": "most", "chemical_potentials_from_elements_at_0_K_eV": {"Mg": -2.93, "Cu": 0.0}, "in_equilibrium_with": ["elemental Cu", "solid MgO from the Materials Project", "solid La₃CuO₂S₃ from the Materials Project"]}}, "ground_state": {"method": "r²SCAN", "program": "our DFT code", "energy_above_hull_meV_per_atom": 0, "magnetic_order": "none"}, "notes_on_the_results": {"notes": ["Aligned by the mean electrostatic potential, HSE06's valence-band top lies 0.67 eV below r²SCAN's, and its conduction-band bottom 0.27 eV above r²SCAN's, whose gap is 1.96 eV with the supercell's settings. Unless it is said below, a deep level stays put while those edges move, so its depth changes by that edge's shift.", "The level (+1/−1) is where those two charges cross, but the charge 0 may be stable between them, since the search for a trapped electron found only one that has at most a quarter of its orbital on any one atom, and whose depth this method can't give. The charge of −1 may not be stable at all, since the state at a charge of 0 may lie lower.", "At a charge of +1, it has 4 S at 2.40 Å and 4 Cu at 2.92 Å, where Cu had 4 S at 2.40 Å and 4 Cu at 2.81 Å. At a charge of −1, it has 4 S at 2.47 to 2.61 Å and 3 Cu at 2.64 to 2.87 Å, where Cu had 4 S at 2.40 Å and 4 Cu at 2.81 Å (of which 2 Cu are now 3.09 to 3.24 Å away), and lies 0.4 Å off the site, and one Cu atom has moved 1.0 Å towards the defect's site.", "Much of the conduction-band bottom lies on La, whose 4f levels r²SCAN misplaces, so the defect's levels are less sure than usual. At a charge of −1 the extra electrons spread widely from each of the search's usual starting structures that settled in PBEsol, whose conduction band lies too low. So four distorted starting structures were relaxed again at a k-point where that band lies 0.33 eV higher. The lowest structure that kept those electrons localised was relaxed in r²SCAN at the usual k-point, and kept them there too.", "These further numbers aren't settled. A state at a charge of 0 isn't counted, since a carrier might trap itself more deeply. If it is counted, then by r²SCAN's own states, at +1, 0 and −1, the metastable (+1/0) lies 0.22 eV below the conduction-band bottom. At a charge of 0 the search for a trapped electron found one that is bound by 0.13 eV, but only 24% of it lies on its leading atom. The distortion that traps the electron costs 0.92 eV, so that its light would peak at 1.84 eV."], "on_the_method": {"known_error": "Twenty donors' levels were 0.15 eV from measured ones on average, but the seven deeper than 0.1 eV were 0.4 off and the worst 1.4; formation energies were 0.5 eV off for Schottky and Frenkel pairs, nearly all in halides, and a like calculation of neutral oxygen vacancies was 0.8 eV off."}}, "run_times": {"this_property": ["Our DFT code, r²SCAN single point (8 atoms, 64 k-points): 6 s on 4 vCPUs (AMD EPYC).", "Our DFT code, HSE06 single point (8 atoms, 64 k-points): 16 s on 16 vCPUs (AMD EPYC).", "Our DFT code, r²SCAN single point with band energies (8 atoms, 128 k-points, bands at 4 k-points): 6 s on 4 vCPUs (AMD EPYC).", "Our DFT code, r²SCAN DFPT Γ-point phonons, permittivity and Born charges with their ground state (8 atoms, 100 k-points, further k-points of its own for the field's response): 33 s on 16 vCPUs (AMD EPYC).", "pydefect, finite-size charge corrections, 14 runs: 2 to 4 s each on 4 vCPUs (AMD EPYC), summing to 38 s.", "Its runs, timed or not, include those on the perfect crystal, and any on an element, but not those behind its hull of competing phases."]}}